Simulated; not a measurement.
{"formula": "Na3LiTl4Br8", "space_group": "R-3m", "property": "spin–orbit splittings at the band edges", "method": {"name": "r²SCAN with spin–orbit coupling", "program": "dft", "known_error": "In our tests on 11 semiconductors with no atom heavier than tellurium, r²SCAN's split-off energies were typically 5% under the measured ones (in Carrier and Wei, arXiv:cond-mat/0403409), while its gaps are usually too narrow, and its spin splittings have had only one test against measurement (Sakano et al., arXiv:1205.3005)."}, "notes": ["The bands, and so the gap, were made self-consistent with spin–orbit coupling, with no atom moved.", "The crystal has an inversion, which with time reversal keeps every level twofold, so no band's spins are split.", "Coordinates of k are in the reciprocal axes of the conventional cell.", "The remaining notes are on the crystal's structure and ground state.", "Without spin–orbit coupling, the gap in r²SCAN+rVV10 of a halide of Tl or Pb is typically about 10% too narrow.", "With spin–orbit coupling a gap in r²SCAN+rVV10 is usually too narrow, so it needn't be nearer the real one than the gap without."], "structure": {"cell": {"a": 8.536, "c": 22.587}, "sites": [["Na", "9d", 0.5, 0, 0.5], ["Li", "3b", 0, 0, 0.5], ["Tl", "3a", 0, 0, 0], ["Tl", "9e", 0.5, 0, 0], ["Br", "6c", 0, 0, 0.2381], ["Br", "18h", 0.1622, 0.8378, 0.5699]], "relaxed_in": "r²SCAN+rVV10", "starting_structure": "a calculated one from the Alexandria database"}, "values": {"r²SCAN_gap_without_the_coupling_eV": 2.82, "r²SCAN_gap_with_the_coupling_eV": 2.58, "valence_top_at": "zone-boundary point k = (0, 0, 1.5)", "conduction_bottom_at": "Γ", "valence_spin_splitting_meV": 0, "valence_spin_splitting_coefficient_α_eV_Å": 0, "conduction_spin_splitting_meV": 0, "conduction_spin_splitting_coefficient_α_eV_Å": 0}, "ground_state": {"method": "r²SCAN+rVV10", "program": "dft", "energy_above_hull_meV_per_atom": 37, "magnetic_order": "none"}, "notes_on_the_results": {"notes": ["Without the coupling, the conduction edge at Γ has three levels within 229 meV. With it, the second pair of levels there lies 95 meV higher than the first, and the third 273 meV higher. The closest fit to one threefold level has a split-off energy of 115 meV. That doesn't count as a value, since the fit misses one of the levels by 13 meV.", "Without the coupling, the valence edge isn't a threefold level that lies clear of the other bands, so it gets no split-off energy."]}, "run_times": {"this_property": ["r²SCAN single point, 2 runs (16 atoms): 9 s (25 k-points) and 17 s (108 k-points) on 4 vCPUs (Intel Xeon).", "r²SCAN single point with band energies (16 atoms, 25 k-points, bands at 36 k-points): 9 s on 16 vCPUs (Intel Xeon).", "r²SCAN single point with band energies (16 atoms, 25 k-points, bands at 24 k-points): 19 s on 4 vCPUs (Intel Xeon).", "r²SCAN+SOC single point with band energies (16 atoms, 25 k-points, with a search for the band edges over many further k-points): 52 s on 16 vCPUs (Intel Xeon).", "Together these used 19 vCPU-minutes."]}}